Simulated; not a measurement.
{"what": "Modifying a surface, as before an etch: added HCl, on β-Si₃N₄(0001) with 6.0 NH₂ and 6.0 NH per nm²", "coverage": "8 HCl molecules in the cell, which is 5.3 per nm², or 8/3 for each (1×1) cell of the unreconstructed face", "series": "The coverage changes, through 1, 2, 4, 6 and 8 in the cell.", "method": "Plane-wave PAW DFT in our DFT code, with a smooth cutoff centred on 570 eV, a Γ-centred 2×2 mesh, a dipole correction, and Gaussian smearing of 0.02 eV, extrapolated to zero. Slabs and gases were relaxed in r²SCAN+rVV10. RPBE, rev-vdW-DF2 and HSE06 are single points on the r²SCAN+rVV10 structures and lattice, and of those only rev-vdW-DF2 has dispersion. The cell keeps the untreated lattice, so a modified layer can be strained. Energies have no zero-point, thermal or spin–orbit terms, and none is a barrier. Each slab's energy had a search for lower electronic states, spin-polarised ones included (a lighter one in HSE06). Each gas is the lowest of a few shapes, in each functional's own lowest spin, which needn't be the measured ground state.", "starting_surface": "H₄₅N₆₉Si₄₅, over 149.9 Å². The slab was cut from the bulk crystal, with five atomic planes. Its lowest layers are held at the bulk's places, and their cut bonds are capped with H. Its top was annealed with the learned potential PET-MAD-S 1.6, and r²SCAN+rVV10 then chose among several forms. The crystal's own narrow channels run straight through the slab, to its held back.", "search": "Basin hopping with short anneals, on the learned potentials PET-MAD-XS and PET-MAD-S (1.6), which have no spin, tried 12,203 structures, with the added atoms on the surface, in its bonds and beneath it. The lowest structures at a neighbouring coverage (after a further search) and with other added elements were also tried here, first on a learned potential. The structure shown was missed by this coverage's own search, and found by a further search from a neighbouring coverage's lowest. The surface's own atoms could move, but none was added or lost. A structure didn't count if a molecule had come off (but for a hydride that hydrogen bonds hold), if two like added atoms had bonded, if one lay among the held atoms, or if it stood over 6 Å above the starting top. DFT calculated 20 of them and relaxed 19, with PET-MAD-S choosing the optimiser's steps. The lowest in this cell needn't be the real surface's form, nor one that it can reach.", "known_errors": "This surface's values haven't been checked against measurements. On elemental metals, r²SCAN+rVV10 overbound 14 measured adatoms by a mean 12% of their bonds (0.41 eV), and RPBE erred by 5%. Against nine measured enthalpies of reactions among main-group gases, the bare electronic energies were off by a mean 2% (0.16 eV) in r²SCAN+rVV10, 8% in RPBE, 5% in rev-vdW-DF2 and 2% in HSE06. Against four of tungsten's fluorides, which also lack spin–orbit coupling, r²SCAN+rVV10 overbound by a mean 7% (0.9 eV). Removal energies haven't been checked against measurements, and aren't etch rates. They can jump by several eV between coverages, with how well the hole heals. Of about 1,600 whose remaining atoms another calculation also reached, a fifth were over 10% lower with the rest in its lowest known form. RPBE's removal energies can be far below the others'. In one test each on Si, TiN and HfO₂, relaxing the slabs in RPBE at its own volume raised them by 1, 5 and 19% (up to 0.65 eV), which closed under a fifth of that difference. A second search, twice as hard and from another seed, ended over 0.05 eV a cell above or below the first in 3 of 78 plain overlayers, and in 33 of 76 rebuilt layers. Those 33 differed by a median 3% of the mean reaction energy (0.04 eV), and four by over 10%. On the same structures and one k-point, VASP differed from our DFT code by a mean 0.7% in both 173 reaction energies (0.01 eV) and 100 removal energies (0.03 eV).", "lowest_structure_in_r²SCAN+rVV10": "The added atoms lie on the surface, and break none of its back bonds. Still whole: 0 of the 8 HCl. Formed, and still on the surface: 2 NH₃ (2 bonded to an atom of the surface) and 3 NH₄⁺.", "reaction_energies_eV (negative is downhill)": [{"reaction": "HCl(g) → HCl(surface, split or whole)", "mean_from_the_starting_surface": {"r²SCAN+rVV10": -1.14, "RPBE": -0.73, "rev-vdW-DF2": -1.07, "HSE06": -0.94}, "methods_on_its_sign": "they agree", "mean_from_6_to_8_in_the_cell": {"r²SCAN+rVV10": -1.08, "RPBE": -0.81, "rev-vdW-DF2": -1.03, "HSE06": -0.93}}], "taking_off_an_atom": {"about": "The energy to take one atom of the surface into the gas, alone or with ligands from within 5 Å. PET-MAD-S ranked up to 12 unlike atoms that have enough within that reach, mostly with only their own and the nearest others, and DFT relaxed what the easiest of those left behind. That had no further search, so each value is an upper bound on its reaction's energy in this cell. A lone atom was taken from a modified site. Bonds and moves are net changes, since a like atom can drop into the hole. Only these products were tried.", "from_this_surface": [{"leaves_as": "SiCl₄(g)", "its_unpaired_electrons_in_r²SCAN+rVV10": 0, "energy_eV": {"r²SCAN+rVV10": 6.82, "RPBE": 4.66, "rev-vdW-DF2": 6.36, "HSE06": 6.08}, "methods_on_the_sign": "they agree", "bonds_cut": {"Si–N": 4, "Si–Cl": 1}, "net_bonds_gained_by_the_rest": {"Si–N": 1}, "its_ligands": "It had none of its 4 ligands, and took 4 from other atoms.", "atoms_tried": 2, "largest_move_of_the_rest_Å": 6.2}, {"leaves_as": "NH₃(g)", "its_unpaired_electrons_in_r²SCAN+rVV10": 0, "energy_eV": {"r²SCAN+rVV10": 1.09, "RPBE": 0.79, "rev-vdW-DF2": 1.03, "HSE06": 0.93}, "methods_on_the_sign": "they agree", "bonds_cut": {"N–H": 1}, "net_bonds_gained_by_the_rest": {"N–H": 1}, "its_ligands": "It had 3 of its 3 ligands already.", "atoms_tried": 8, "largest_move_of_the_rest_Å": 3.63}]}, "the_modified_layer": {"about": "All in r²SCAN+rVV10, as means over each group. For the surface's own atoms, two numbers are the values before and after the modification. Bonds are judged by distance. A back bond joins two of the starting surface's atoms, other than H and terminal groups, and counts as broken once it's 25% longer or another atom has gone into it. ICOHP (more negative for a stronger covalent bond, and not a bond energy) and the bond order ICOBI come from our DFT code's own, still provisional projection, and compare only between bonds of the same elements. Bader's charges are left out where their basins are in doubt. Löwdin's depend on the projection, and show only trends.", "added_atoms": [{"atoms": "5 Cl, held by hydrogen bonds alone", "Bader_charge_e": -0.77, "Löwdin_charge_e": -0.63}, {"atoms": "3 Cl, bonded to 1 Si", "height_over_those_Å": 1.81, "Bader_charge_e": -0.8, "Löwdin_charge_e": -0.26, "Cl–Si": {"length_Å": 2.075, "ICOHP_eV": -7.4, "ICOBI": 0.83}}, {"atoms": "8 H, bonded to 1 N", "height_over_those_Å": 0.37, "Bader_charge_e": 0.46, "Löwdin_charge_e": 0.35, "H–N": {"length_Å": 1.032, "ICOHP_eV": -8.47, "ICOBI": 0.79}}], "lowest_and_highest_added_atom_over_the_starting_top_Å": [-0.5, 3.59], "mean_distance_to_the_nearest_like_added_atom_Å": {"Cl": 4.14, "H": 2.05}, "the_surface's_atoms": [{"atoms": "2 N, bonded to 1 H of the added atoms", "rise_Å": 0.05, "Bader_charge_e": [-1.57, -1.47], "change_of_Löwdin_charge_e": 0.22}, {"atoms": "3 lifted N, bonded to 2 H of the added atoms", "rise_Å": 3.03, "Bader_charge_e": [-1.57, -1.13], "change_of_Löwdin_charge_e": 0.34}, {"atoms": "3 Si, bonded to 1 Cl of the added atoms", "rise_Å": -0.03, "Bader_charge_e": [3.22, 3.18], "change_of_Löwdin_charge_e": -0.09, "back_bonds_an_atom": {"before": 3.0, "kept": 3.0}, "kept_back_bonds": {"to": "N", "length_Å": [1.723, 1.711], "ICOHP_eV": [-8.21, -8.21], "ICOBI": [0.793, 0.808]}}], "broken_back_bonds_in_the_cell": 0, "held_by_hydrogen_bonds_alone": {"NH₄⁺": 3, "Cl⁻": 5}}, "levels_eV": {"about": "The edges are the highest filled and lowest empty levels on the mesh, from the vacuum over the top face. The whole slab's are often states of its untreated back, so the upper half's take only levels with a third or more of their weight above about the starting slab's middle, and can jump by 1 eV or more as a level crosses that share. They are a thin slab's, which may be surface states, and aren't the bulk's ionisation energy or electron affinity.", "edges": {"r²SCAN+rVV10": {"before": {"whole_slab": [-4.25, -0.52], "upper_half": [-4.41, -0.52]}, "after": {"whole_slab": [-5.53, -0.87], "upper_half": [-5.56, -0.68]}}, "HSE06": {"before": {"whole_slab": [-4.84, -0.63], "upper_half": [-5.01, -0.63]}, "after": {"whole_slab": [-6.17, -1.11], "upper_half": [-6.2, -0.77]}}}, "rise_of_the_vacuum_level_over_the_held_atoms'_potential": {"r²SCAN+rVV10": 1.31, "RPBE": 1.3, "rev-vdW-DF2": 1.25, "HSE06": 1.35}}, "other_structures": {"others_that_r²SCAN+rVV10_relaxed_to_within_0.01_to_0.2_eV_a_cell": 3, "some_with_other_sites_or_bonds (which needn't be the next lowest)": [{"r²SCAN+rVV10_energy_above_this_one_eV_a_cell": 1.37, "added_atoms": "8 H bonded to 1 N; 5 Cl held by hydrogen bonds alone; 3 Cl bonded to 1 Si. Broken bonds of the surface's own: 1. New ones: 1."}]}, "structure": {"about": "Relaxed in r²SCAN+rVV10, in Cartesian Å, and without its 81 deepest atoms.", "cell": [[13.158, 0.0, 0.0], [-6.579, 11.395, 0.0], [0.0, 0.0, 29.0]], "added": ["H -2.59 5.64 14.87", "H 7.24 10.04 14.67", "H 7.41 8.77 13.58", "H 0.57 10.78 13.45", "H -2.59 4.99 13.32", "H 0.06 9.18 13.11", "Cl 7.68 6.78 13.08", "Cl -0.05 7.16 12.93", "Cl -3.01 10.63 12.86", "Cl 4.38 10.08 12.52", "Cl 10.63 3.64 11.68", "H 10.79 1.78 10.84", "Cl 6.75 1.48 10.83", "Cl 1.97 1.37 10.80", "Cl 4.42 4.89 10.78", "H 9.19 4.75 10.78"], "others": ["N -2.63 5.86 13.88", "N 7.31 9.80 13.68", "H -3.54 6.33 13.66", "H -1.80 6.45 13.61", "H -4.99 10.24 13.29", "H 6.42 10.08 13.22", "N 0.07 10.18 12.80", "H -0.93 10.49 12.72", "H 0.56 10.17 11.90", "H 7.99 5.76 11.30", "H 11.07 0.17 11.23", "H 7.15 8.26 11.21", "H 0.69 4.50 11.17", "H 2.64 9.33 11.14", "H -2.70 9.10 11.11", "H -1.43 8.05 11.06", "H -0.16 5.87 10.92", "H 1.45 8.19 10.84", "H 6.12 9.51 10.83", "N 1.82 9.09 10.57", "H 7.61 4.35 10.51", "N 8.26 5.14 10.50", "N -2.09 8.57 10.49", "N 6.78 8.84 10.47", "N 11.16 0.89 10.46", "N 0.24 5.06 10.46", "H 12.16 1.07 10.30", "H -4.00 10.62 9.81", "H -1.93 5.67 9.79", "H 4.50 1.92 9.78", "H 2.69 6.76 9.76", "H 9.35 2.91 9.76", "H -0.73 9.81 9.76", "H 4.45 9.45 9.74", "H 6.02 6.77 9.66", "H -0.52 3.12 9.63", "N 2.21 11.39 9.15", "N 8.78 7.59 9.14", "Si -2.67 7.81 9.07", "N 2.19 3.82 9.06", "Si 1.51 9.80 9.05", "Si 7.71 8.96 9.05", "Si 1.15 5.19 9.02", "Si 7.76 1.36 9.01", "Si 3.88 4.01 8.99", "Si 1.51 2.25 8.98", "N -2.00 6.24 8.95", "Si 10.47 0.18 8.95", "N -0.18 2.43 8.95", "N 8.76 2.74 8.94", "Si 8.08 6.06 8.94", "N -4.42 10.32 8.94", "N 2.14 6.57 8.93", "N 4.60 10.04 8.93", "N 4.56 2.46 8.93", "N -0.17 10.02 8.92", "N 6.41 6.23 8.90", "N -2.19 3.80 7.63", "N 4.38 7.60 7.63", "N 4.38 0.00 7.62", "N 6.80 1.40 7.57", "N -2.19 8.60 7.57", "Si -3.92 11.19 7.57", "N 1.95 1.38 7.56", "Si -1.50 5.39 7.56", "N 1.99 9.01 7.56", "Si 5.07 1.58 7.56", "Si -1.17 10.00 7.56", "Si 2.66 7.43 7.56", "N 6.81 9.00 7.55", "N 0.22 5.21 7.55", "Si 9.26 3.60 7.55", "N 4.39 4.81 7.55", "Si 5.10 9.17 7.55", "N 8.54 5.17 7.55", "N 10.99 1.01 7.55", "Si -1.16 2.42 7.55", "Si 5.40 6.21 7.54"]}, "run_times": ["r²SCAN+rVV10 relaxation of the starting surface in our DFT code, with other functionals' single points (159 atoms): 418 s on 16 vCPUs (AMD EPYC).", "r²SCAN+rVV10 relaxations of a gas in our DFT code, with other functionals' single points, 3 runs (2 to 5 atoms): 56 to 291 s each on 8 vCPUs (AMD EPYC).", "relaxations with the treatment undone, on the learned potential PET-MAD-S (1.6): 68 s on 16 vCPUs (Intel Xeon 6975P-C).", "HSE06 single points in our DFT code, from r²SCAN+rVV10's states, 2 runs (159 to 175 atoms): 39 to 94 s each on one H100.", "basin hopping on the learned potentials PET-MAD-XS and PET-MAD-S (1.6), 3 runs (175 atoms): 7,869 to 11,577 s each on 16 vCPUs (AMD EPYC, Intel Xeon).", "r²SCAN+rVV10 relaxations of a coverage's candidates in our DFT code, with other functionals' single points, 2 runs (175 atoms): 1,371 to 2,633 s each on 16 vCPUs (AMD EPYC, Intel Xeon 6975P-C).", "relaxations with a learned potential, and not DFT, 4 runs (175 atoms): 2 to 6 s each on one shared H100.", "basin hopping on the learned potentials PET-MAD-XS and PET-MAD-S (1.6) (175 atoms): 7,873 s on 32 vCPUs (Intel Xeon).", "r²SCAN+rVV10 relaxations of the surfaces that products leave behind, in our DFT code, with other functionals' single points (170 atoms): 5,087 s on 16 vCPUs (Intel Xeon 6975P-C)."]}